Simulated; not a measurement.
{"formula": "Ti4Cu3Au", "space_group": "P4mm", "property": "relaxed structure and formation energy", "method": {"name": "r²SCAN", "program": "our DFT code", "known_error": "On alloys and other crystals with few anions or none in our tests, it missed measured formation enthalpies by 0.05 eV per atom and volumes by 1.5% on average. Its competing phases and elements may have used any of our builds. Put on one zero, their energies agreed within 0.13 meV per atom in nine of ten, but about one magnetic run in fifty ended in another state."}, "notes": ["A learned potential took the relaxation's first steps, and DFT finished it. No distortion of lower symmetry was looked for, except any that an order of spins or orbitals brings, so the crystal may be unstable against one.", "The values with spin–orbit coupling rest on a further run, with no atom moved. All the others leave it out. In our tests on six compounds, our DFT code and VASP differed by 0.01 eV per atom on average in the coupling's effect on the formation energy.", "The hull is built from a list of measured and predicted phases of these elements, in the same method. Most of those were relaxed by a learned potential and then loosely by DFT, which in a few left the potential's cell as it was.", "In our tests the cohesive energies of 22 transition metals missed by 0.4 eV per atom on average, and a compound carries its elements' errors in proportion.", "The states at the Fermi level are averaged over about 0.1 eV.", "A label such as Ti1 counts that element's sites, in the structure's order.", "The formation energy is relative to ω-Ti (lower in r²SCAN than its usual form), fcc Cu and fcc Au.", "Our list of phases has no other structure of this formula, so none was compared."], "structure": {"cell": {"a": 4.467, "c": 5.949}, "sites": [["Ti", "1a", 0, 0, 0], ["Ti", "1b", 0.5, 0.5, 0.0029], ["Ti", "2c", 0.5, 0, 0.7188], ["Cu", "1a", 0, 0, 0.4665], ["Cu", "2c", 0.5, 0, 0.2336], ["Au", "1b", 0.5, 0.5, 0.4711]], "relaxed_in": "r²SCAN", "before_relaxation": {"source": "a calculated one from the Open Quantum Materials Database", "space_group": "P4mm", "cell": {"a": 4.482, "c": 5.964}, "sites": [["Ti", "1a", 0, 0, 0], ["Ti", "1b", 0.5, 0.5, 0.0031], ["Ti", "2c", 0.5, 0, 0.7254], ["Cu", "1a", 0, 0, 0.4752], ["Cu", "2c", 0.5, 0, 0.2337], ["Au", "1b", 0.5, 0.5, 0.475]]}}, "values": {"formation_energy_eV_per_atom": -0.222, "energy_above_hull_meV_per_atom": 26, "cohesive_energy_eV_per_atom": 4.45, "band_gap_eV": 0.0, "states_at_fermi_level_per_eV_per_atom": 0.55, "unenhanced_sommerfeld_coefficient_mJ_per_K2_per_mol_of_atoms": 1.29, "density_g_per_cm3": 8.1, "volume_Å3_per_atom": 14.84, "magnetic_order": "none", "formation_energy_with_spin_orbit_eV_per_atom": -0.234, "band_gap_with_spin_orbit_eV": 0.0, "states_at_fermi_level_with_spin_orbit_per_eV_per_atom": 0.53, "dimensions_of_bonding": 3, "is_polar": true, "nearest_neighbours_Å": {"Ti–Cu": 2.62, "Cu–Cu": 2.63, "Cu–Au": 2.64, "Ti–Au": 2.68}, "neighbours": {"Ti1": "6 Cu (4 at 2.63, 1 at 2.77 and 1 at 3.17 Å) and 8 Ti (4 at 2.79 and 4 at 3.16 Å)", "Ti2": "4 Cu at 2.62 Å, 2 Au at 2.79 and 3.16 Å and 8 Ti (4 at 2.80 and 4 at 3.16 Å)", "Ti3": "2 Au at 2.68 Å, 4 Cu (2 at 2.69, 1 at 2.89 and 1 at 3.06 Å) and 8 Ti (2 at 2.79, 2 at 2.80 and 4 at 3.16 Å)", "Cu1": "4 Cu at 2.63 Å, 6 Ti (4 at 2.69, 1 at 2.77 and 1 at 3.17 Å) and 4 Au at 3.16 Å", "Cu2": "6 Ti at 2.62 to 3.06 Å, 2 Cu at 2.63 Å and 2 Au at 2.64 Å", "Au": "4 Cu at 2.64 Å and 6 Ti (4 at 2.68, 1 at 2.79 and 1 at 3.16 Å) [4 more Cu at 3.16 Å]"}, "lowest_mixture_of_other_formulas": [{"formula": "TiCu2", "space_group": "Cmcm", "share_of_atoms": 0.562, "formation_energy_eV_per_atom": -0.129, "structure_is_from": "the Materials Project"}, {"formula": "Ti3Au", "space_group": "Pm-3n", "share_of_atoms": 0.375, "formation_energy_eV_per_atom": -0.387, "structure_is_from": "the Materials Project"}, {"formula": "TiAu", "space_group": "Pmma", "share_of_atoms": 0.062, "formation_energy_eV_per_atom": -0.478, "structure_is_from": "the Materials Project"}], "energy_above_that_mixture_meV_per_atom": 26}, "notes_on_the_results": {"notes": ["No lower state came from starting with parallel or opposed spins."]}, "run_times": {"relaxation_and_ground_state": ["The learned potential PET-MAD, first guess at the structure, which DFT may not use (8 atoms): 9 s on 4 vCPUs (Intel Xeon).", "Our DFT code, r²SCAN single point, 10 runs: from 10 s (8 atoms, 256 k-points, light settings) to 55 s (16 atoms, 128 k-points, spin-polarised, light settings) on 4 vCPUs (AMD EPYC), summing to 4.5 min.", "Our DFT code, r²SCAN single point (16 atoms, 128 k-points, spin-polarised, light settings): 24 s on 16 vCPUs (AMD EPYC).", "Our DFT code, r²SCAN relaxation (8 atoms, 360 k-points, 5 steps): 29 s on 4 vCPUs (AMD EPYC).", "Our DFT code, r²SCAN single point with band energies (8 atoms, 392 k-points, bands at 186 k-points): 37 s on 4 vCPUs (AMD EPYC).", "Our DFT code, r²SCAN single point with density of states (8 atoms, 245 k-points, 1,960-point k-mesh for the density of states): 33 s on 4 vCPUs (AMD EPYC).", "Our DFT code, r²SCAN+SOC single point with density of states (8 atoms, 245 k-points, 1,960-point k-mesh for the density of states): 31 s on 16 vCPUs (AMD EPYC).", "Together these used 40 vCPU-minutes."]}}